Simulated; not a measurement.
{"formula": "TaWIr2", "space_group": "Pmma", "property": "electric field gradients and quadrupole couplings", "method": {"name": "r²SCAN", "program": "dft", "known_error": "These runs use's own PAW data, which differ from the ground state's."}, "notes": ["The gradients are for atoms at rest. Vzz is the tensor's principal value of largest size. A coupling is the size of eQVzz/h, for the isotope's tabulated quadrupole moment Q (Stone, IAEA, INDC(NDS)-0833, 2021). A site's number counts its element's sites in the structure's order.", "Spin–orbit coupling is left out, which can move the gradients at and beside Ta, W and Ir. In our tests it moved some heavy elements' by next to nothing, and Bi's in Bi₂Se₃ by over half.", "We haven't compared a gradient at W with measurement, so the known error doesn't cover it."], "caution": "Some of these results are doubtful; see the notes after them.", "structure": {"cell": {"a": 3.95, "b": 3.893, "c": 7.997}, "sites": [["Ta", "2e", 0.25, 0, 0.1335], ["W", "2e", 0.25, 0, 0.6149], ["Ir", "2f", 0.25, 0.5, 0.3786], ["Ir", "2f", 0.25, 0.5, 0.8721]], "relaxed_in": "r²SCAN", "starting_structure": "a calculated one from the Alexandria database"}, "values": {"sites": {"Ta": {"Vzz_1e21_V_per_m2": -0.83, "asymmetry": 0.9, "isotope": "181Ta", "quadrupole_coupling_size_MHz": 63.6, "highest_NQR_line_MHz": 12.4}, "W": {"Vzz_1e21_V_per_m2": 6.2, "asymmetry": 0.5}, "Ir1": {"Vzz_1e21_V_per_m2": -6.03, "asymmetry": 0.09, "Vzz_axis": "along b", "isotope": "191Ir", "quadrupole_coupling_size_MHz": 119, "highest_NQR_line_MHz": 59.6}, "Ir2": {"Vzz_1e21_V_per_m2": -2.42, "asymmetry": 0.53, "Vzz_axis": "along b", "isotope": "191Ir", "quadrupole_coupling_size_MHz": 47.8, "highest_NQR_line_MHz": 25.0}}}, "ground_state": {"method": "r²SCAN", "program": "dft", "energy_above_hull_meV_per_atom": 51, "magnetic_order": "none"}, "notes_on_the_results": {"notes": ["By Löwdin's projections in the DFT code, Ir1's d orbitals hold 7.88 electrons, and dxy + dx²−y² − (dxz + dyz)/2 − dz² is +0.03, with z along the axis of Vzz; Ir2's d orbitals hold 7.90 electrons, and dxy + dx²−y² − (dxz + dyz)/2 − dz² is +0.01, with z along the axis of Vzz. These counts move charge from anions to cations, so they compare only between sites with like neighbours, and to about 0.03 electron. A positive imbalance makes Vzz more positive, but uneven p orbitals, which aren't counted, often outweigh it.", "The gradient at Ir1 and Ir2 is less sure than the known error says.", "At Ta and W, a coarser mesh of k-points may change the gradient by up to a quarter, or by 0.04 × 10²¹ V/m² where it is small.", "Where the asymmetry is near 1, Vzz's sign and axis say little."]}, "run_times": {"this_property": ["r²SCAN single point with electric field gradients (8 atoms, 3,150 k-points): 2.4 min on 4 vCPUs (Intel Xeon).", "r²SCAN single point with electric field gradients on a coarser k-mesh as a check (8 atoms, 1,408 k-points): 89 s on 4 vCPUs (Intel Xeon).", "r²SCAN single point (8 atoms, 700 k-points): 32 s on 4 vCPUs (AMD EPYC).", "Together these used 18 vCPU-minutes."]}}